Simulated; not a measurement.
{"formula": "Sc3Mn2PdGe3", "space_group": "Amm2", "property": "orbital make-up of the electronic states", "method": {"name": "r²SCAN, with Löwdin's projections of the states", "program": "our DFT code", "known_error": "In our tests on 61 crystals, our DFT code and VASP agreed within 0.05 eV on a centre and 1 point on a share nine times in ten, but another choice of orbitals often changes a share by 10 to 60% of itself, and typically moves a centre by 0.1 eV, or by 0.3 for an early metal's d and 0.7 for a metal's p."}, "notes": ["Our DFT code projects the states on free atoms' orbitals, made orthogonal by Löwdin's method, and our own script averages over energy, so counts and shares are approximate.", "A shell's centre is the mean energy of the middle 80% of its filled states, over all its element's atoms, and its marks are the means around their 10% and 90% points. Its count includes its share of the bonds, so a formally empty shell has one too.", "Energies are from the Fermi level, and states are counted down to −12 eV, or −17 for Sc 3d, Ge 4s and Ge 4p. A shell may have gaps between its marks, so its centre is a mean and needn't be a level. Weight in a distant band can pull a mark far out, and the centre too.", "Densities of states are of both spins, and are converged to about 5%, except beside narrow peaks and in dips. Those at the Fermi level are averaged over about 0.1 eV, so beside a steep edge they take in its tail.", "The rest of the states lies in shells that aren't named, such as most elements' outer s, or in no orbital, as between the atoms. Most metals' empty p shells aren't projected on, so their neighbours' counts and shares take in part of that weight.", "The d shell of Sc is wide enough to take in part of the neighbours' states, so its weight in the filled states and at the Fermi level can be too high.", "The remaining notes are on the crystal's structure and ground state.", "r²SCAN can give a metal moments that are too large, or that the real one lacks, and can choose the wrong order."], "values": {"filled_shells": {"Sc 3d": {"electrons_per_atom": 1.9, "centre_eV": -2.23, "lower_mark_eV": -6.3, "upper_mark_eV": -0.4}, "Mn 3d": {"electrons_per_atom": 5.6, "centre_eV": -3.22, "lower_mark_eV": -4.6, "upper_mark_eV": -1.2}, "Pd 4d": {"electrons_per_atom": 9.3, "centre_eV": -3.74, "lower_mark_eV": -5.0, "upper_mark_eV": -2.0}, "Ge 4s": {"electrons_per_atom": 1.4, "centre_eV": -9.32, "lower_mark_eV": -10.2, "upper_mark_eV": -5.7}, "Ge 4p": {"electrons_per_atom": 3.5, "centre_eV": -3.1, "lower_mark_eV": -5.3, "upper_mark_eV": -1.1}}, "states_at_the_fermi_level_per_eV_per_atom": 0.36, "mean_states_per_eV_per_atom_in_ranges_from_the_fermi_level": {"−1.5 to 0 eV": 0.46, "−0.3 to 0 eV": 0.36, "0 to 0.3 eV": 0.67, "0 to 1.5 eV": 0.75}, "shares_at_the_fermi_level_percent": {"Sc 3d": 47, "Mn 3d": 32, "Ge 4p": 9, "Pd 4d": 3, "Ge 4s": 1, "the rest": 8}, "states_at_the_fermi_level_per_eV_per_atom_of_its_element": {"Sc 3d": 0.51, "Mn 3d": 0.53, "Pd 4d": 0.11, "Ge 4s": 0.006, "Ge 4p": 0.094}}, "structure": {"cell": {"a": 3.98, "b": 11.641, "c": 6.713}, "sites": [["Sc", "2a", 0, 0, 0], ["Sc", "4d", 0, 0.2083, 0.3588], ["Mn", "4e", 0.5, 0.1202, 0.6929], ["Pd", "2b", 0.5, 0, 0.3211], ["Ge", "2a", 0, 0, 0.5761], ["Ge", "4e", 0.5, 0.1692, 0.0686]], "relaxed_in": "r²SCAN", "starting_structure": "a calculated one from the Open Quantum Materials Database"}, "ground_state": {"method": "r²SCAN", "program": "our DFT code", "energy_above_hull_meV_per_atom": 0, "magnetic_order": "antiferromagnetic"}, "notes_on_the_results": {"notes": ["Within 1.5 eV of the Fermi level the density of states, per eV and atom and averaged over about 0.1 eV, is highest (1.19) at the upper end of that range. Within 1.5 eV of the Fermi level it is lowest (0.28) at −0.80 eV."]}, "run_times": {"this_property": ["Our DFT code, r²SCAN single point with density of states (18 atoms, 162 k-points, 1,020-point k-mesh for the density of states, spin-polarised): 2.6 min on 16 vCPUs (AMD EPYC)."]}}